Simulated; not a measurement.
{"material": "amorphous SiO₂/largely crystalline HfO₂ with an oxide layer of 75% Ge and 25% Be", "family": "dipole layers between amorphous silica and largely crystalline hafnia", "design": {"dopant": "Ge", "codopant": "Be", "share": 25}, "added_cations_1e14_per_cm2": {"Be": 1.81, "Ge": 5.44}, "method": "Learned potentials made this structure. NEP89 quenched the two films, and PET-MAD relaxed them, and then, with every mass set to 25 u, melted the middle of the stack at 5000 K, held it at 3200 K for 4.5 ps, cooled it to 1400 K in 9 ps and then to 100 K, and relaxed it. r²SCAN at 500 eV (PAW, Γ point, dipole correction) then relaxed it for up to 12 steps, towards 0.12 eV/Å. Atoms tagged 0 stayed where the potentials put them, and those tagged 2 moved as one body. The undoped stacks' and crystalline oxides' values were calculated beforehand in the DFT code, with the same PAW files. A threshold shift is the vacuum step of a blank, which is the same stack with a layer of HfO₂, less this stack's.", "check_against_measurements": "This method missed its check: for six elements, differences between mean shifts were 0.32 V off, where 0.25 was allowed and predicting no change gives 0.44. That supports a large change's direction, and not its size. The other quantities are unchecked. No measured shift was compared for Be. No measured shift was compared for Ge.", "limits": "There is no silicon channel, gate metal or fixed charge, and the layer was put at the interface by hand. The potentials have no explicit long-range electrostatics. PET-MAD's energies favour large dipoles more than r²SCAN's do, so it probably exaggerates differences between layers. The slab's free faces can set its gap. The melt's height is fixed by an assumed volume for each oxide, which the added thickness mostly repeats.", "note": "This is one small glass. Its step scatters from glass to glass by 0.6 to 1.2 V, depending on the layer, so only the mean of many is a prediction. A state's shares are as the DFT code divides it among the atoms, and another division would give other shares.", "zero_of_the_shifts": "The blank only adds HfO₂ to HfO₂, which should shift nothing, yet its vacuum step lies 0.26 ± 0.05 V from that of the stack with no layer, for an unknown cause. So the zero of these shifts is unsure by about that much, and those from the blank were mostly more negative than the measured ones. This layer's mean shift is negative from the blank and positive from the stack with no layer, so the calculation doesn't show which way it moves a threshold.", "threshold_shift_of_all_cells_V": {"mean": -0.013, "standard_error": 0.083, "cells": 125, "mean_from_the_stack_with_no_layer": 0.26}, "r2SCAN": {"vacuum_step_hafnia_less_silica_eV": -1.021, "slab_gap_eV": 4.151, "highest_filled_state_shares": {"Si": 0.0, "O": 0.95, "Hf": 0.05, "Ge": 0.0, "Be": 0.0}, "lowest_empty_state_shares": {"Si": 0.03, "O": 0.58, "Hf": 0.15, "Ge": 0.23, "Be": 0.01}, "threshold_shift_V": -0.506, "largest_force_left_eV_per_angstrom": 0.109, "dopants": {"Be": {"effective_coordination_number": 3.44, "oxygen_bond_angstrom": 1.615, "share_of_its_oxygens_on_Si": 0.14, "share_of_its_oxygens_on_Hf": 0.71}, "Ge": {"effective_coordination_number": 4.05, "oxygen_bond_angstrom": 1.762, "share_of_its_oxygens_on_Si": 0.23, "share_of_its_oxygens_on_Hf": 0.64}}, "Si_O_Si_bridges": 42, "oxygens_on_one_Si": 12, "O_O_bonds": 0}, "structure_from_the_learned_potentials": {"cell_angstrom": [10.5, 10.5, 29.0], "elements": "Si Si O O Si O Si O Si Si O O O O O O Si O O Si O O Si O O O O O Si O O O O Si O O Si Si O O Si O Si Si O O Si Si O O O O O O Si O O O O O O O Si O O Si O Si Si O O Si O O O Hf Hf O Hf Hf O Hf Hf O O O O O O Hf O O O O O O O O O Hf Hf O O O Hf Hf O O O Hf O O O O Hf O Hf O O Hf Hf O Hf Hf Hf Hf O O O O O Hf O Hf O O O O O Hf O O O Hf Ge Ge O O Be Ge Ge O O Ge Ge O O O O Be O O O O O O", "tags": "1010111100011110001000011011000000011001111000111010100111000110000100011122122211121221221112212221211211121222212111221211212111222211212111221111111111111111111111", "positions_angstrom": [[2.464, 2.645, 13.609], [3.743, 7.962, 6.256], [2.896, 8.297, 14.004], [6.683, 7.696, 8.151], [9.918, 5.009, 10.939], [1.313, 7.948, 9.525], [5.379, 9.948, 11.735], [2.696, 5.619, 9.302], [7.82, 4.75, 7.309], [2.595, 2.684, 7.585], [5.491, 1.182, 6.422], [0.872, 0.89, 15.498], [6.004, 4.389, 12.385], [4.888, 8.479, 12.183], [6.352, 9.802, 10.397], [7.615, 5.301, 8.827], [2.109, 6.927, 8.565], [10.08, 1.79, 8.422], [6.344, 6.413, 10.637], [6.416, 6.373, 9.035], [4.412, 10.348, 8.384], [3.906, 3.559, 7.904], [4.159, 0.345, 6.848], [5.948, 0.259, 12.992], [7.265, 6.568, 12.95], [9.396, 4.462, 7.146], [3.567, 3.228, 12.612], [4.404, 0.515, 10.899], [6.806, 7.455, 6.539], [1.114, 6.364, 7.433], [6.284, 1.548, 8.919], [2.072, 2.208, 9.022], [2.573, 7.153, 5.404], [4.028, 4.717, 9.025], [5.128, 5.672, 8.372], [0.061, 3.772, 10.099], [10.184, 7.907, 9.626], [6.64, 1.864, 7.353], [7.368, 5.939, 6.284], [3.817, 5.879, 12.595], [0.928, 1.186, 12.417], [0.34, 5.196, 12.274], [9.88, 9.02, 12.37], [9.496, 8.738, 6.611], [3.752, 9.564, 5.956], [1.523, 3.654, 6.912], [10.402, 10.482, 16.4], [0.556, 2.308, 9.6], [4.398, 4.16, 10.459], [0.493, 5.216, 5.216], [8.398, 4.697, 11.402], [6.892, 3.44, 7.076], [0.899, 2.688, 13.057], [9.544, 8.254, 8.172], [1.056, 6.641, 5.841], [9.857, 6.387, 10.084], [9.69, 8.976, 10.754], [0.603, 1.278, 10.857], [3.296, 7.754, 7.82], [2.926, 1.389, 6.695], [8.011, 1.134, 6.956], [0.176, 10.362, 12.923], [4.432, 4.451, 12.045], [10.473, 7.84, 5.659], [5.292, 7.533, 5.923], [9.605, 1.288, 6.928], [10.063, 10.273, 6.546], [5.379, 0.36, 9.567], [0.107, 3.94, 6.208], [7.954, 8.522, 6.069], [10.096, 2.412, 5.819], [7.054, 5.498, 11.816], [5.805, 2.303, 20.179], [5.919, 7.906, 17.518], [1.906, 4.041, 21.967], [8.626, 0.54, 23.349], [10.312, 6.921, 16.404], [4.624, 7.546, 21.774], [3.379, 0.542, 23.358], [6.04, 2.292, 22.248], [6.679, 9.426, 15.344], [2.079, 9.201, 18.772], [9.512, 0.385, 19.571], [9.876, 4.044, 21.763], [9.891, 2.325, 19.659], [9.875, 0.543, 21.767], [4.675, 2.295, 23.725], [5.76, 9.022, 20.165], [4.625, 0.546, 21.771], [0.792, 5.792, 22.249], [0.982, 7.565, 18.072], [0.339, 0.025, 17.992], [8.503, 7.962, 16.357], [9.874, 7.543, 21.764], [1.905, 7.544, 21.969], [4.144, 0.345, 15.232], [9.923, 2.295, 23.723], [7.483, 9.293, 23.773], [7.482, 5.788, 23.778], [2.14, 9.909, 14.83], [6.04, 9.292, 22.251], [1.557, 4.792, 17.356], [5.571, 6.048, 20.11], [2.232, 2.292, 23.784], [9.772, 7.294, 19.646], [7.359, 9.323, 17.409], [3.427, 4.335, 19.085], [2.233, 9.293, 23.783], [0.571, 9.289, 20.161], [3.377, 7.542, 23.36], [7.154, 0.542, 21.957], [4.625, 4.05, 21.773], [1.905, 0.542, 21.97], [3.341, 7.684, 19.334], [0.792, 2.292, 22.252], [2.753, 3.282, 15.012], [7.643, 7.732, 14.458], [6.776, 5.573, 16.186], [9.924, 9.288, 23.723], [8.628, 7.539, 23.35], [9.29, 4.345, 19.453], [7.481, 2.29, 23.772], [5.54, 0.393, 19.609], [2.29, 5.955, 18.767], [0.791, 9.291, 22.252], [3.221, 3.832, 16.853], [7.155, 4.042, 21.958], [8.589, 5.904, 20.36], [9.584, 5.819, 17.995], [8.804, 0.355, 16.392], [7.151, 7.54, 21.965], [3.377, 4.042, 23.36], [9.924, 5.79, 23.72], [8.628, 4.04, 23.348], [0.786, 5.744, 20.096], [8.764, 8.782, 18.85], [4.674, 5.793, 23.735], [8.538, 8.977, 13.23], [2.232, 5.793, 23.78], [5.324, 4.171, 19.568], [3.151, 1.947, 17.361], [5.333, 3.648, 17.448], [4.676, 9.295, 23.729], [6.038, 5.79, 22.256], [3.902, 0.433, 17.123], [0.264, 6.33, 13.584], [3.584, 0.037, 19.029], [0.37, 8.996, 15.758], [4.839, 7.571, 20.154], [7.024, 4.036, 17.033], [5.364, 6.649, 16.477], [5.613, 0.221, 17.535], [7.587, 0.411, 19.007], [4.217, 7.391, 13.374], [5.88, 0.354, 14.717], [9.282, 6.442, 14.58], [0.431, 7.852, 12.736], [2.74, 9.584, 16.804], [6.695, 1.741, 15.257], [8.03, 1.717, 15.991], [5.379, 7.206, 14.733], [2.434, 0.937, 13.228], [7.381, 4.155, 18.795], [8.375, 3.099, 16.55], [3.861, 5.926, 16.886], [1.194, 6.238, 15.038]]}, "structure_after_r2SCAN": {"cell_angstrom": [10.5, 10.5, 29.0], "elements": "Si Si O O Si O Si O Si Si O O O O O O Si O O Si O O Si O O O O O Si O O O O Si O O Si Si O O Si O Si Si O O Si Si O O O O O O Si O O O O O O O Si O O Si O Si Si O O Si O O O Hf Hf O Hf Hf O Hf Hf O O O O O O Hf O O O O O O O O O Hf Hf O O O Hf Hf O O O Hf O O O O Hf O Hf O O Hf Hf O Hf Hf Hf Hf O O O O O Hf O Hf O O O O O Hf O O O Hf Ge Ge O O Be Ge Ge O O Ge Ge O O O O Be O O O O O O", "tags": "1010111100011110001000011011000000011001111000111010100111000110000100011122122211121221221112212221211211121222212111221211212111222211212111221111111111111111111111", "positions_angstrom": [[2.476, 2.63, 13.64], [3.743, 7.962, 6.256], [2.9, 8.28, 14.012], [6.683, 7.696, 8.151], [9.912, 4.996, 10.946], [1.313, 7.946, 9.525], [5.412, 9.934, 11.744], [2.695, 5.616, 9.296], [7.82, 4.75, 7.309], [2.595, 2.684, 7.585], [5.491, 1.182, 6.422], [0.919, 0.84, 15.544], [5.991, 4.376, 12.396], [4.892, 8.476, 12.195], [6.356, 9.782, 10.384], [7.615, 5.301, 8.827], [2.109, 6.927, 8.565], [10.08, 1.79, 8.422], [6.345, 6.404, 10.64], [6.416, 6.373, 9.035], [4.412, 10.348, 8.384], [3.906, 3.559, 7.904], [4.159, 0.345, 6.848], [6.018, 0.211, 13.009], [7.246, 6.556, 12.972], [9.396, 4.462, 7.146], [3.519, 3.255, 12.604], [4.439, 0.517, 10.924], [6.806, 7.455, 6.539], [1.114, 6.364, 7.433], [6.284, 1.548, 8.919], [2.072, 2.208, 9.022], [2.573, 7.153, 5.404], [4.028, 4.717, 9.025], [5.128, 5.672, 8.372], [0.039, 3.752, 10.102], [10.184, 7.893, 9.629], [6.64, 1.864, 7.353], [7.368, 5.939, 6.284], [3.827, 5.888, 12.598], [0.954, 1.161, 12.447], [0.34, 5.166, 12.277], [9.906, 8.985, 12.387], [9.496, 8.738, 6.611], [3.752, 9.564, 5.956], [1.523, 3.654, 6.912], [10.466, 10.428, 16.463], [0.56, 2.297, 9.612], [4.401, 4.164, 10.46], [0.493, 5.216, 5.216], [8.39, 4.698, 11.413], [6.892, 3.44, 7.076], [0.902, 2.649, 13.121], [9.544, 8.254, 8.172], [1.056, 6.641, 5.841], [9.864, 6.369, 10.078], [9.692, 8.947, 10.77], [0.642, 1.284, 10.882], [3.296, 7.754, 7.82], [2.926, 1.389, 6.695], [8.011, 1.134, 6.956], [0.195, 10.334, 12.922], [4.421, 4.455, 12.047], [10.473, 7.84, 5.659], [5.292, 7.533, 5.923], [9.605, 1.288, 6.928], [10.063, 10.273, 6.546], [5.384, 0.355, 9.573], [0.107, 3.94, 6.208], [7.954, 8.522, 6.069], [10.096, 2.412, 5.819], [7.042, 5.49, 11.832], [5.837, 2.228, 20.249], [5.967, 7.849, 17.537], [1.936, 3.957, 22.042], [8.656, 0.456, 23.424], [10.379, 6.866, 16.445], [4.654, 7.462, 21.849], [3.409, 0.458, 23.434], [6.07, 2.208, 22.324], [6.756, 9.379, 15.38], [2.14, 9.14, 18.825], [9.573, 0.315, 19.636], [9.907, 3.961, 21.838], [9.939, 2.248, 19.725], [9.906, 0.459, 21.842], [4.705, 2.212, 23.8], [5.797, 8.935, 20.231], [4.655, 0.462, 21.846], [0.823, 5.708, 22.324], [1.049, 7.506, 18.114], [0.415, -0.04, 18.053], [8.561, 7.889, 16.403], [9.904, 7.46, 21.839], [1.935, 7.46, 22.044], [4.228, 0.286, 15.276], [9.953, 2.211, 23.798], [7.513, 9.209, 23.848], [7.513, 5.704, 23.853], [2.216, 9.889, 14.891], [6.07, 9.208, 22.326], [1.598, 4.747, 17.398], [5.596, 5.97, 20.177], [2.262, 2.209, 23.859], [9.831, 7.231, 19.713], [7.419, 9.246, 17.466], [3.467, 4.261, 19.131], [2.264, 9.209, 23.858], [0.627, 9.205, 20.226], [3.408, 7.459, 23.436], [7.185, 0.458, 22.032], [4.655, 3.966, 21.848], [1.935, 0.459, 22.046], [3.385, 7.624, 19.408], [0.822, 2.208, 22.327], [2.826, 3.233, 15.044], [7.688, 7.683, 14.494], [6.79, 5.507, 16.207], [9.954, 9.205, 23.798], [8.659, 7.455, 23.425], [9.339, 4.289, 19.499], [7.512, 2.206, 23.847], [5.602, 0.313, 19.686], [2.343, 5.888, 18.823], [0.821, 9.208, 22.327], [3.252, 3.768, 16.906], [7.185, 3.959, 22.034], [8.652, 5.831, 20.427], [9.642, 5.769, 18.054], [8.87, 0.303, 16.473], [7.182, 7.456, 22.04], [3.408, 3.958, 23.435], [9.954, 5.706, 23.795], [8.658, 3.956, 23.423], [0.838, 5.672, 20.155], [8.831, 8.71, 18.9], [4.705, 5.709, 23.81], [8.571, 8.928, 13.257], [2.262, 5.709, 23.855], [5.368, 4.095, 19.634], [3.202, 1.876, 17.375], [5.368, 3.593, 17.498], [4.707, 9.211, 23.804], [6.068, 5.706, 22.331], [3.981, 0.366, 17.181], [0.291, 6.292, 13.598], [3.645, -0.014, 19.08], [0.433, 8.946, 15.819], [4.876, 7.493, 20.233], [7.056, 3.987, 17.085], [5.394, 6.596, 16.503], [5.688, 0.156, 17.6], [7.646, 0.327, 19.088], [4.235, 7.389, 13.396], [5.96, 0.302, 14.739], [9.318, 6.404, 14.595], [0.449, 7.809, 12.741], [2.82, 9.519, 16.852], [6.786, 1.68, 15.285], [8.094, 1.662, 16.062], [5.385, 7.182, 14.766], [2.466, 0.924, 13.252], [7.415, 4.11, 18.847], [8.416, 3.048, 16.629], [3.896, 5.874, 16.938], [1.23, 6.174, 15.046]]}, "run_times": ["melt and quench of 2 cells with the learned potential PET-MAD, 64 runs (166 atoms): 2,776 to 7,722 s each on 4 vCPUs (AMD EPYC, Intel Xeon).", "r²SCAN relaxation, 128 runs (166 atoms): 108 to 814 s each on 16 vCPUs (AMD EPYC, Intel Xeon).", "HSE06 single point, 4 runs (166 atoms): 473 to 689 s each on 16 vCPUs (AMD EPYC)."]}